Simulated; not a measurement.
{"formula": "CsTlAg2F6", "space_group": "R3", "property": "refractive index and optical absorption", "method": {"name": "r²SCAN by independent particles, moved to HSE06's gap, without excitons, local fields, phonons or spin–orbit coupling", "program": "dft", "known_error": "In our tests on 54 crystals with direct gaps over 1.2 eV, it missed the refractive index measured below the gap by 3% on average, while Abbe numbers were about a quarter too high, and absorption near the edge was often only half the measured."}, "notes": ["The onsets share the error of HSE06's gap. In our tests on 80 compounds of Cu or Ag, HSE06 missed the measured gap by 0.35 eV on average, and was usually too narrow.", "In our tests on five halides of Tl or Pb, HSE06's gap with the coupling was 0.4 to 1.0 eV narrower than the measured one.", "The remaining notes are on the crystal's structure and ground state.", "r²SCAN puts Cu's and Ag's filled d levels too high, so such a compound's gap is typically 1 to 2 eV too narrow, and can close."], "caution": "Some of these results are doubtful; see the notes after them.", "structure": {"cell": {"a": 6.202, "c": 16.76}, "sites": [["Cs", "3a", 0, 0, 0], ["Tl", "3a", 0, 0, 0.4668], ["Ag", "3a", 0, 0, 0.2646], ["Ag", "3a", 0, 0, 0.7895], ["F", "9b", 0.0336, 0.3563, 0.1974], ["F", "9b", 0.0339, 0.5634, 0.0457]], "relaxed_in": "r²SCAN", "starting_structure": "a calculated one from the Alexandria database"}, "values": {"refractive_index_at_long_wavelengths": 1.64, "electronic_permittivity": 2.69, "refractive_index_at_589_nm": 1.68, "refractive_index_at_589_nm_by_polarisation": {"across c": 1.69, "along c": 1.67}, "birefringence_at_long_wavelengths": 0.009, "birefringence_at_589_nm": 0.018, "abbe_number": null, "onset_of_direct_absorption_at_1_per_μm_eV": 3.12, "onset_above_band_gap_eV": 0.61, "onset_of_direct_absorption_at_10_per_μm_eV": 3.87, "direct_absorption_at_589_nm_per_μm": 0, "efficiency_of_an_ideal_solar_cell_0.5_μm_thick_by_direct_absorption_percent": 5.4}, "ground_state": {"method": "r²SCAN", "program": "dft", "energy_above_hull_meV_per_atom": 60, "magnetic_order": "none"}, "notes_on_the_results": {"notes": ["Every transition is moved up by 1.40 eV, which makes the least direct gap 2.51 eV, as in HSE06. That is also its band gap, to within 0.02 eV.", "The transition across r²SCAN's least direct gap, at Γ, is forbidden or nearly so: its Kane energy 2|p|²/m is under 0.01 eV. No transition at that point up to 3.0 eV higher has a mean Kane energy of 1 eV.", "Direct absorption that is under 1 per μm, but can still matter in a thick piece, begins at the least direct gap of 2.51 eV.", "Some polarisation reaches 1 per μm at 2.99 eV, and at 3.32 eV all of them do, a spread of 0.33 eV. By axis, it is first reached at 2.99 eV across c and 3.32 eV along c.", "Up to 10 eV, the mean ε₂, smoothed by 0.1 eV, has peaks of 0.89 at 3.9 eV, 1.6 at 7.2 eV, 1.8 at 8.5 eV and 1.8 at 9.6 eV.", "The mean index rises by 0.0438 from 656 to 486 nm, for an Abbe number of 15.5, which doesn't count, since the crystal absorbs at or near those wavelengths.", "Sunlight (AM1.5G) offers 6.1 mA/cm² above the band gap of 2.50 eV, of which a film 500 nm thick on a mirror, with no reflection at its front, absorbs 2.7. With only the radiative loss of a perfect absorber with that gap, a film's efficiency would be 5.4%. That is as uncertain as the absorption near the edge.", "The shift exceeds the gap that it corrects, so the strength of the absorption near the edge is uncertain. If p, d or f levels of Tl form a band edge, spin–orbit coupling mixes them, which can brighten a weak or forbidden transition, though not one that parity forbids, and can shrink the spread between polarisations."]}, "run_times": {"this_property": ["HSE06 single point with band energies (10 atoms, 98 k-points, bands at 2 k-points): 53 s on 16 vCPUs (Intel Xeon).", "r²SCAN single point with independent-particle optics (10 atoms, 98 k-points, 88 bands, k·p interpolation between the k-points): 44 s on 4 vCPUs (Intel Xeon).", "r²SCAN single point with independent-particle optics (10 atoms, 98 k-points, 1 k-point for the optics, 15 empty bands): 20 s on 4 vCPUs (Intel Xeon).", "Together these used 18 vCPU-minutes."]}}